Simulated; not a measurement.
{"formula": "Cs2PbCo3F12", "space_group": "P-1", "property": "effective masses", "method": {"name": "r²SCAN+U without spin–orbit coupling or phonons, as the bare bands' conductivity masses, averaged over each edge's carriers at 300 K", "program": "The DFT code and BoltzTraP2 26.3.1"}, "notes": ["A carrier's mass is the harmonic mean over directions.", "The distance to the next band is the least at one k-point, among the states within 0.1 eV of the edge.", "A density-of-states mass is that of one band with both spins which would hold as many carriers.", "The moments are held in their order, which a real crystal may have lost at 300 K. Another order, even of nearly the same energy, can halve or double a heavy mass.", "Values are capped at 50 mₑ. A heavier mass is only rough, and the interpolation's noise can make it far too light.", "These masses can depend strongly on the U, and with the same U two codes differed by a quarter in one of our tests. Real carriers in such a crystal may hop as small polarons, which are left out.", "Coordinates of k are in the reciprocal axes of the conventional cell.", "The remaining notes are on the crystal's structure and ground state.", "In our tests on five chlorides and bromides, the gap in r²SCAN with a U was up to 1.5 eV too narrow. We have tested no fluoride, whose gap may be several eV too narrow.", "r²SCAN+U can choose the wrong magnetic order, or give one to a crystal that really has none.", "With a U, an order of the d orbitals can distort a crystal far more than it really does."], "caution": "Some of these results are doubtful; see the notes after them.", "values": {"electron_mass_mₑ": 12, "electron_masses_by_direction_mₑ": {"at 10° from [1−10]": 5.4, "at 10° from [110]": 16, "at 3° from the normal to the ab plane": "over 50"}, "electron_density_of_states_mass_mₑ": 11, "effective_density_of_conduction_states_at_300_K_per_cm3": 9.2e+20, "conduction_bottom_at": "zone-boundary point k = (0, 0.5, 0)", "distance_to_the_next_conduction_band_of_its_spin_eV": 0.07, "distance_to_the_conduction_bottom_of_the_other_spin_eV": 0.02, "hole_mass_mₑ": 9.2, "hole_masses_by_direction_mₑ": {"at 2° from [101]": 3.5, "at 5° from [10−1]": 25, "at 3° from the normal to the ac plane": "over 50"}, "hole_density_of_states_mass_mₑ": 6.3, "effective_density_of_valence_states_at_300_K_per_cm3": 4e+20, "valence_top_at": "zone-boundary point k = (0.5, 0, −0.5)", "distance_to_the_next_valence_band_of_its_spin_eV": 0.05, "distance_to_the_valence_top_of_the_other_spin_eV": 0.68}, "structure": {"cell": {"a": 7.314, "b": 7.317, "c": 7.54, "alpha": 91.52, "beta": 118.14, "gamma": 119.04}, "sites": [["Cs", "2i", 0.234, 0.3983, 0.6238], ["Pb", "1a", 0, 0, 0], ["Co", "1c", 0, 0.5, 0], ["Co", "1d", 0.5, 0, 0], ["Co", "1f", 0.5, 0, 0.5], ["F", "2i", 0.1626, 0.7535, 0.9167], ["F", "2i", 0.2081, 0.6844, 0.2945], ["F", "2i", 0.2151, 0.4157, 0.0425], ["F", "2i", 0.2785, 0.1114, 0.3761], ["F", "2i", 0.3711, 0.1705, 0.9532], ["F", "2i", 0.385, 0.9099, 0.7033]], "relaxed_in": "r²SCAN+U (U = 2.3 eV on Co)", "starting_structure": "a calculated one from the Alexandria database"}, "ground_state": {"method": "r²SCAN+U", "program": "dft", "energy_above_hull_meV_per_atom": 11, "magnetic_order": "ferrimagnetic", "kind_of_order_is_decided_in_this_method": false}, "notes_on_the_results": {"notes": ["Electrons, whose edge lies at the zone-boundary point k = (0, 0.5, 0): 5.44 mₑ at 10° from [1−10], 15.8 at 10° from [110] and 200 at 3° from the normal to the ab plane, with a harmonic mean of 11.9. Their density-of-states mass, that of one band with both spins which would hold as many carriers as all their valleys do, is 11.0 mₑ. At the edge's own wavevector, the next band of its spin lies 0.18 eV higher. Among the states within 0.1 eV of the edge, that vertical distance falls to about 0.07 eV. The other spin's edge lies about 0.02 eV higher.", "Holes, whose edge lies at the zone-boundary point k = (0.5, 0, −0.5): 3.53 mₑ at 2° from [101], 24.8 at 5° from [10−1] and 300 at 3° from the normal to the ac plane, with a harmonic mean of 9.19. Their density-of-states mass, that of one band with both spins which would hold as many carriers as all their valleys do, is 6.33 mₑ. At the edge's own wavevector, the next band of its spin lies 0.13 eV lower. Among the states within 0.1 eV of the edge, that vertical distance falls to about 0.05 eV. The other spin's edge lies about 0.68 eV lower.", "HSE06 puts the conduction bottom at zone-boundary point k = (0.5, 0, −0.5), so the electrons' masses may differ from these.", "The gap of these bands, 0.53 eV, is well under HSE06's, 1.43, but HSE06 can overstate the gaps of such compounds, so either may be the nearer.", "The real crystal may be a metal, without these band edges.", "The remaining notes are on the crystal's structure and ground state.", "The crystal's relaxation moved far from the starting structure.", "The crystal's relaxation began in space group R-3m with 18 atoms in the primitive cell, and didn't keep that symmetry.", "The magnetic order is undecided, since the lowest states are too close to rank with confidence.", "The gap depends on the order: in r²SCAN+U and on the same k-points, another state, with opposed spins and no net moment, has a gap that is 0.08 eV wider."], "on_the_method": {"known_error": "We have no test on magnets or on bands as narrow as its electrons' and holes', whose masses depend strongly on the functional and the U, and whose real carriers often hop as small polarons."}}, "run_times": {"this_property": ["r²SCAN+U single point with band energies, 4 runs (18 atoms, 144 k-points, spin-polarised): from 34 s (bands at 112 k-points) to 71 s (bands at 320 k-points) on 16 vCPUs (Intel Xeon), summing to 3.3 min.", "BoltzTraP2, band interpolation and Boltzmann transport (18 atoms, 6 bands, 375 irreducible k-points): 5 s on 4 vCPUs (Intel Xeon).", "Together these used 53 vCPU-minutes."]}}